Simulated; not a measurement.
{"property": "segregation of a dopant, solute or vacancy to a planar fault", "host": "Zr", "host_structure": "hcp", "fault": "I2 stacking fault on (0 0 0 1)", "guest": "Bi on a site of Zr", "series": ["Guests on sites of Zr at the I2 stacking fault on (0 0 0 1) in hcp Zr"], "definition": "A segregation energy is that of the cell with the guest at a site, less that with it at the reference, 11.6 Å from the fault's middle. A negative one means that the fault binds the guest.", "method": "r²SCAN, with plane waves and PAW, in a fixed periodic cell of 120 sites, in which the faults lie 26 Å apart and the guest 11.2 Å from its images. The learned potential PET-MAD, which knows no charge, relaxed 12 starts, with the guest or its neighbours pushed off each site. r²SCAN relaxed every atom, from each ideal site, keeping each start's symmetry. The plane waves faded out smoothly about a cutoff of 330 eV, with Gaussian smearing of 0.2 eV, and energies are taken to zero width. It was relaxed on 3×3×1 k-points, and its energy is on 6×6×2. The DFT code's search for lower electronic states ran on each final structure, on the coarser mesh, and included magnetic ones. PBEsol and RPBE repeated the main sites as single points on r²SCAN's structures, at 300 and 300 eV. The structures were scaled by 0.986 for PBEsol and 1.007 for RPBE, which brings the pure host to that functional's own volume. There is no spin–orbit coupling, and no vibration or temperature. Neighbours are listed out to 3.89 Å, or to 1.22 times the nearest one's distance if that is more.", "known_errors": "No segregation energy has been checked directly. The changes that they imply in an intrinsic fault's energy missed their check against four measured alloys of Cu and Ag, with 5 to 10% of solute: all fell, as measured, but the median error was 75% (8 mJ/m²), and the three of Cu fell too far. Wider or longer cells, or denser k-meshes, moved the energies of ten substitutional solutes in nonmagnetic elemental metals by 0.005 eV (5%) on average, and at most by 0.02. Larger cells weren't tried in compounds. A search with three times the starts and no symmetry changed one of 13 cases drawn at random, none of them an interstitial, by over 0.01 eV. That was Ni in TiN, by 0.06, which can leave its site in several directions. A metal's expansion is an estimate, corrected by the finer mesh's stress and a guessed stiffness, and can differ by 0.05 Å from its relaxed structure's.", "segregation_energy_on_the_site_nearest_the_fault's_middle_eV": {"r2SCAN": -0.486, "PBEsol": -0.327, "RPBE": -0.399}, "agreement": "The methods agree on the sign. They span 0.159, or 39% of their mean size.", "sites": [{"height_ang": -1.29, "segregation_energy_eV": {"r2SCAN": -0.486, "PBEsol": -0.327, "RPBE": -0.399}, "r2SCAN": {"without_the_guest": {"stacking": "cubic", "neighbours_ang": "6 Zr at 3.195, 6 Zr at 3.245"}, "neighbours_ang": "2 Zr at 3.194, 1 Zr at 3.199, 3 Zr at 3.210, 6 Zr at 3.233", "move_off_the_site_ang": 0.02, "segregation_on_the_coarser_mesh_eV": -0.576}}, {"height_ang": -3.88, "segregation_energy_eV": {"r2SCAN": -0.28, "PBEsol": -0.166, "RPBE": -0.216}, "r2SCAN": {"without_the_guest": {"stacking": "hexagonal", "neighbours_ang": "6 Zr at 3.195, 6 Zr at 3.245"}, "neighbours_ang": "3 Zr at 3.192, 2 Zr at 3.211, 1 Zr at 3.216, 6 Zr at 3.257", "move_off_the_site_ang": 0.03, "segregation_on_the_coarser_mesh_eV": -0.342}}, {"height_ang": -9.04, "segregation_energy_eV": {"r2SCAN": 0.022}, "r2SCAN": {"without_the_guest": {"stacking": "hexagonal", "neighbours_ang": "6 Zr at 3.185, 6 Zr at 3.245"}, "neighbours_ang": "6 Zr at 3.191, 6 Zr at 3.235", "move_off_the_site_ang": 0.01, "segregation_on_the_coarser_mesh_eV": 0.009}}, {"height_ang": -11.62, "role": "the reference", "stands_at_eV": 0.0, "r2SCAN": {"without_the_guest": {"stacking": "hexagonal", "neighbours_ang": "6 Zr at 3.187, 6 Zr at 3.245"}, "neighbours_ang": "6 Zr at 3.194, 6 Zr at 3.234", "move_off_the_site_ang": 0.0}}], "change_in_the_fault's_energy_for_each_percent_of_those_sites_mJ_per_m2": {"about": "It's an estimate for dilute guests spread at random, with no segregation. One part sums the energies on the 4 atomic planes of Zr nearest the fault, and is uncertain by about 1.5, from the reference alone. The other is from the clean fault's energies in the DFT code under biaxial strains of ±2%, as each per cent changes the lattice by −0.007%, taken as alike along all axes.", "r2SCAN": -27.0, "its_parts": {"from_the_sites": -26.9, "from_the_lattice": -0.1}}, "relaxation_volume_at_the_reference_from_the_cell's_pressure_r2SCAN_ang3": -0.5, "clean_fault_r2SCAN": {"energy_mJ_per_m2": 286, "expansion_along_the_normal_ang": 0.04, "volume_for_each_site_ang3": 23.54}, "perfect_crystal_r2SCAN": {"space_group": "P6_3/mmc (194)", "unstrained_cell_to_which_the_indices_refer": {"a_ang": 3.245, "b_ang": 3.245, "c_ang": 5.155, "alpha": 90.0, "beta": 90.0, "gamma": 120.0}, "bulk_modulus_at_fixed_shape_and_sites_GPa": 95}, "structures_r2SCAN": {"about": "The atoms are those nearest the guest, in Å from it, with z along the fault's normal.", "cell_ang": [[9.734, -5.62, 0.0], [0.0, 11.24, 0.0], [-1.622, -0.937, 25.819]], "at_a_height_of_-1.29_ang": ["Bi 0.000 0.000 0.000", "Zr 0.007 -1.877 2.584", "Zr -1.622 0.944 2.584", "Zr 1.635 0.944 2.583", "Zr 1.607 -0.931 -2.617", "Zr -0.002 1.857 -2.617", "Zr -1.612 -0.931 -2.617", "Zr 1.617 2.796 -0.024", "Zr 3.230 0.002 -0.024", "Zr -1.614 -2.802 -0.022", "Zr -3.233 0.003 -0.022", "Zr 1.612 -2.805 -0.024", "Zr -1.623 2.799 -0.024", "Zr -3.293 -1.901 2.606", "Zr 3.307 -1.900 2.603", "Zr 0.009 3.814 2.603", "Zr 3.285 1.896 -2.646", "Zr -0.001 -3.793 -2.647", "Zr -3.285 1.895 -2.647", "Zr 0.003 0.001 -5.168", "Zr -1.613 -0.931 5.152", "Zr 1.627 -0.933 5.150", "Zr 0.006 1.875 5.150", "Zr -1.623 -4.654 2.563", "Zr -4.842 0.921 2.563", "Zr 1.639 -4.653 2.563", "Zr -3.210 3.747 2.563", "Zr 4.843 -0.928 -2.609", "Zr 1.618 4.658 -2.609", "Zr 3.222 -3.736 -2.610"], "at_the_reference": ["Bi 0.000 0.000 0.000", "Zr 1.612 -0.931 -2.595", "Zr 0.000 1.862 -2.595", "Zr -1.613 -0.931 -2.595", "Zr 1.613 -0.932 2.595", "Zr -0.001 1.863 2.595", "Zr -1.616 -0.933 2.593", "Zr 1.651 2.781 -0.001", "Zr 3.234 0.039 -0.001", "Zr -1.582 -2.821 -0.002", "Zr 1.583 -2.820 -0.001", "Zr -3.234 0.040 -0.002", "Zr -1.651 2.781 -0.001", "Zr 0.000 -3.799 -2.606", "Zr -3.290 1.899 -2.606", "Zr 3.291 1.900 2.607", "Zr 3.291 1.900 -2.606", "Zr 0.000 -3.800 2.606", "Zr -3.291 1.900 2.606", "Zr -0.001 -0.001 5.134", "Zr 0.003 0.002 -5.143", "Zr 4.837 -0.913 -2.581", "Zr 1.628 4.645 -2.581", "Zr -4.838 -0.913 2.580", "Zr -3.210 -3.733 2.580", "Zr 3.208 -3.733 2.580", "Zr 3.208 -3.733 -2.580", "Zr -1.629 4.645 2.580", "Zr -1.629 4.645 -2.580", "Zr -4.830 -2.788 -0.002"]}, "run_times": ["r²SCAN relaxation of the perfect crystal, in the DFT code (2 atoms): 15 s on 8 vCPUs (AMD EPYC).", "r²SCAN relaxation of a fault, with single points of it and of the perfect crystal, in the DFT code (10 atoms): 122 s on 16 vCPUs (AMD EPYC).", "a search of a guest's sites and forms on the learned potential PET-MAD (120 atoms): 30 s on 16 vCPUs (AMD EPYC).", "r²SCAN runs of the wide cell without a guest, in the DFT code, 2 runs (120 atoms): 146 to 317 s each on 16 vCPUs (AMD EPYC, AMD EPYC 9755).", "r²SCAN relaxation and single point of a guest at one site, in the DFT code, 4 runs (120 atoms): 1,144 to 1,626 s each on 16 vCPUs (AMD EPYC 9755, Intel Xeon).", "PBEsol search for the perfect crystal's volume, in the DFT code (2 atoms): 27 s on 8 vCPUs (Intel Xeon).", "PBEsol single points on r²SCAN's structures, in the DFT code, 3 runs (120 atoms): 480 to 556 s each on 16 vCPUs (AMD EPYC 9755, Intel Xeon 6975P-C).", "RPBE search for the perfect crystal's volume, in the DFT code (2 atoms): 25 s on 8 vCPUs (Intel Xeon).", "RPBE single points on r²SCAN's structures, in the DFT code, 3 runs (120 atoms): 548 to 634 s each on 16 vCPUs (AMD EPYC 9755, Intel Xeon 6975P-C)."]}